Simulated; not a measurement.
{"formula": "LaY2Pd", "space_group": "Cmcm", "property": "orbital make-up of the electronic states", "method": {"name": "r²SCAN, with Löwdin's projections of the states", "program": "our DFT code", "known_error": "In our tests on 61 crystals, our DFT code and VASP agreed within 0.05 eV on a centre and 1 point on a share nine times in ten, but another choice of orbitals often changes a share by 10 to 60% of itself, and typically moves a centre by 0.1 eV, or by 0.3 for an early metal's d and 0.7 for a metal's p."}, "notes": ["Our DFT code projects the states on free atoms' orbitals, made orthogonal by Löwdin's method, and our own script averages over energy, so counts and shares are approximate.", "A shell's centre is the mean energy of the middle 80% of its filled states, over all its element's atoms, and its marks are the means around their 10% and 90% points. Its count includes its share of the bonds, so a formally empty shell has one too.", "Energies are from the Fermi level, and states are counted down to −12 eV, or −17 for La 5d and Y 4d. A shell may have gaps between its marks, so its centre is a mean and needn't be a level. Weight in a distant band can pull a mark far out, and the centre too.", "Densities of states are of both spins, and are converged to about 5%, except beside narrow peaks and in dips. Those at the Fermi level are averaged over about 0.1 eV, so beside a steep edge they take in its tail.", "The rest of the states lies in shells that aren't named, such as most elements' outer s, or in no orbital, as between the atoms. Most metals' empty p shells aren't projected on, so their neighbours' counts and shares take in part of that weight.", "The d shells of La and Y are wide enough to take in part of the neighbours' states, so their weight in the filled states and at the Fermi level can be too high.", "The f shell of La is empty in the free atom, so its count is mixed in from other states, and its weight in the filled states and at the Fermi level depends much on the projection.", "The remaining notes are on the crystal's structure and ground state.", "r²SCAN can give a metal moments that are too large, or that the real one lacks, and can choose the wrong order."], "values": {"filled_shells": {"La 5d": {"electrons_per_atom": 2.4, "centre_eV": -1.22, "lower_mark_eV": -3.4, "upper_mark_eV": -0.2}, "La 4f": {"electrons_per_atom": 0.1, "centre_eV": -1.23, "lower_mark_eV": -3.6, "upper_mark_eV": -0.1}, "Y 4d": {"electrons_per_atom": 1.9, "centre_eV": -1.31, "lower_mark_eV": -3.6, "upper_mark_eV": -0.2}, "Pd 4d": {"electrons_per_atom": 9.2, "centre_eV": -3.53, "lower_mark_eV": -3.9, "upper_mark_eV": -3.1}}, "states_at_the_fermi_level_per_eV_per_atom": 0.92, "mean_states_per_eV_per_atom_in_ranges_from_the_fermi_level": {"−1.5 to 0 eV": 0.87, "−0.3 to 0 eV": 1.19, "0 to 0.3 eV": 0.86, "0 to 1.5 eV": 1.23}, "shares_at_the_fermi_level_percent": {"Y 4d": 50, "La 5d": 28, "Pd 4d": 3, "La 4f": 3, "the rest": 16}, "states_at_the_fermi_level_per_eV_per_atom_of_its_element": {"La 5d": 1.04, "La 4f": 0.092, "Y 4d": 0.92, "Pd 4d": 0.096}}, "structure": {"cell": {"a": 3.8, "b": 12.723, "c": 9.863}, "sites": [["La", "4c", 0, 0.0735, 0.25], ["Y", "8f", 0, 0.3577, 0.0664], ["Pd", "4c", 0, 0.7614, 0.25]], "relaxed_in": "r²SCAN", "starting_structure": "a calculated one from the Alexandria database"}, "ground_state": {"method": "r²SCAN", "program": "our DFT code", "energy_above_hull_meV_per_atom": 34, "magnetic_order": "ferromagnetic", "kind_of_order_is_decided_in_this_method": false}, "notes_on_the_results": {"notes": ["Within 1.5 eV of the Fermi level the density of states, per eV and atom and averaged over about 0.1 eV, is highest (1.67) at the upper end of that range. Within 1.5 eV of the Fermi level it is lowest (0.52) at −1.20 eV.", "The remaining notes are on the crystal's structure and ground state.", "Another structure of this formula, one from Alexandria in space group Pnma, lies 22 meV per atom below the crystal."]}, "run_times": {"this_property": ["Our DFT code, r²SCAN single point with density of states (8 atoms, 400 k-points, 2,268-point k-mesh for the density of states, spin-polarised): 2.5 min on 16 vCPUs (Intel Xeon)."]}}